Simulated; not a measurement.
{"formula": "Sc2Ti2O5Se2", "space_group": "I4/mmm", "property": "electric field gradients and quadrupole couplings", "method": {"name": "r²SCAN", "program": "dft", "known_error": "In our tests on 74 crystals, 83 quadrupole couplings of various elements lay typically 10% from the measured ones, and within 25% four times in five, though small ones can be far off."}, "notes": ["The gradients are for atoms at rest. Vzz is the tensor's principal value of largest size. A coupling is the size of eQVzz/h, for the isotope's tabulated quadrupole moment Q (Stone, IAEA, INDC(NDS)-0833, 2021). A site's number counts its element's sites in the structure's order."], "values": {"sites": {"Sc": {"Vzz_1e21_V_per_m2": 2.6, "asymmetry": 0.0, "Vzz_axis": "along c", "isotope": "45Sc", "quadrupole_coupling_size_MHz": 13.8, "highest_NQR_line_MHz": 2.96}, "Ti": {"Vzz_1e21_V_per_m2": 3.12, "asymmetry": 0.0, "isotope": "49Ti", "quadrupole_coupling_size_MHz": 18.6, "highest_NQR_line_MHz": 3.99}, "O1": {"Vzz_1e21_V_per_m2": 1.63, "asymmetry": 0.0, "isotope": "17O", "quadrupole_coupling_size_MHz": 1.01, "highest_NQR_line_MHz": 0.303}, "O2": {"Vzz_1e21_V_per_m2": 2.14, "asymmetry": 0.13, "isotope": "17O", "quadrupole_coupling_size_MHz": 1.33, "highest_NQR_line_MHz": 0.396}, "Se": {"Vzz_1e21_V_per_m2": -3.02, "asymmetry": 0.0}}}, "structure": {"cell": {"a": 3.654, "c": 25.48}, "sites": [["Sc", "4e", 0, 0, 0.3531], ["Ti", "4e", 0, 0, 0.0709], ["O", "2a", 0, 0, 0], ["O", "8g", 0, 0.5, 0.0921], ["Se", "4e", 0, 0, 0.1924]], "relaxed_in": "r²SCAN", "starting_structure": "a calculated one from the Alexandria database"}, "ground_state": {"method": "r²SCAN", "program": "dft", "energy_above_hull_meV_per_atom": 72, "magnetic_order": "none"}, "notes_on_the_results": {"notes": ["The remaining notes are on the crystal's structure and ground state.", "At its size, the gap in r²SCAN is typically 20 to 40% too narrow, by our tests, and can be under half the real one."]}, "run_times": {"this_property": ["r²SCAN single point with electric field gradients (11 atoms, 200 k-points): 12 s on 4 vCPUs (AMD EPYC)."]}}